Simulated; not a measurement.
{"property": "binding of a point defect to a dislocation", "host": "AlN", "host_structure": "wurtzite", "dislocation": "perfect basal screw dislocation", "burgers_vector": "1/3⟨11-20⟩, 3.11 Å long", "line": "⟨11-20⟩", "form": "shuffle set, in the middle of a six-membered ring (rings as seen along the line)", "defect": "Fe in place of Al", "series": ["Substitutes for Al, and its vacancy, at the perfect basal screw dislocation (shuffle set) in AlN, by defect", "Fe in place of Al at the dislocations of AlN, by dislocation"], "definition": "The defect's energy in the perfect crystal less that at its best place found at the core, each over the same cell without it, so that a positive value means attraction. The defect is defined by the atoms added and removed, and may take any shape. The main value has the Fermi level at the middle of each method's own gap, and on each side the charge that HSE06 makes stable there, among those found. The cores' own bands keep their filling.", "cell": "A periodic cell of 576 atoms, 12.4 Å long along the line, has two straight dislocations of opposite sign. Each lies 15 Å from the nearest other, and the cell was strained to cancel its mean stress, except along the line. They were begun undissociated, and the cell is too small for widely split partials. One dislocation takes the defect.", "method": "Plane-wave PAW DFT in our DFT code, at 0 K, with no vibrations or spin–orbit coupling. Every run has a cutoff of 330 eV (the middle of its fade, and below the program's default for many elements) and Gaussian smearing of 0.01 eV. r²SCAN relaxed the structures, at its own lattice. The values in HSE06 and a dielectric-dependent r²SCAN hybrid (23.6% exact exchange, which is 1/ε∞ in r²SCAN) are single points on those. Each supercell's energy follows our DFT code's search for lower electronic states, magnetic ones included. The reference is a perfect supercell of 576 atoms with the same length along the line. Forces are under 0.02 eV/Å, at the k-point (¼, ¼, ¼). Charged cells have Kumagai and Oba's correction, with r²SCAN's static permittivity (a mean of 8.2), and the two cells are aligned by the potential at the atoms farthest from the cores. A charge counts only where our own test finds its carriers bound to the defect, and not spread through the cell or along a core. A carrier that only a hybrid's own relaxation would trap is missed.", "search": "At the core the learned potential PET-OMat made 57 relaxations, from unlike sites and from random leaps. At each charge of the main search another learned potential relaxed 34 starts. DFT relaxed 14 structures: the lowest of those and some sites picked for their strain or bonding, and at other charges its own lowest. The perfect crystal was searched likewise, with 6 in DFT.", "known_errors": "This kind of calculation missed its small check against measurements. In Si, r²SCAN binds neutral O 44% and neutral B 90% more strongly than measured, and neutral Au 53% more weakly, though measurements average over sites. A weaker check of sites, mostly against images of nitride alloys, passed with 9 of 10: in eight cases in GaN, AlN and diamond (four from one experiment) r²SCAN puts the solute on the observed side of the core, as its size alone would, and in GaN it picks the dislocation that gathers more Al, but not the one that gathers more Mg. Binding energies in other hosts, and the charge levels, are unchecked. In 15 repeats, a cell with 1.8 times the atoms changed r²SCAN's binding by 0.025 eV (3%) on average, and by up to 0.08 eV (20%) for a charged dopant in GaAs. In 5, a longer line changed it by 0.016 eV (1%) on average. In 29 random cases, two searches from different seeds, one twice as wide and neither with exchanges of atoms, gave main values within 0.05 eV in 25. For a vacancy and an interstitial in SiC they differed by 0.6 and 0.7 eV (19 and 66%). In 6 cases the energy at some charge differed by over 0.1 eV, so the other charges and the levels are less sure. On 67 bindings in 14 semiconductors, r²SCAN in VASP differed by 0.024 eV (2%) on average, and at most by 0.18 eV (43%), for Cu in InP. That leaves out five in which VASP ended in another spin state, and those in which it gave no value. In 58 tests of r²SCAN, PBEsol and RPBE on small cells, these settings gave forces within 0.5% of those at 600 eV with the default cores.", "charge": {"at_the_core": -1, "in_the_perfect_crystal": 0}, "binding_energy_eV": {"r²SCAN": 0.68, "HSE06": 0.68, "dielectric-dependent r²SCAN hybrid": 0.69}, "agreement": "All find attraction. They span 0.01 eV, or 1% of their mean size.", "by_charge": {"+2": {"r²SCAN at the core": "not calculated", "r²SCAN in the perfect crystal": "4 N at 1.83–1.85 Å, 3.0 μB, and metastable, as freeing carriers to a band gains 0.22 eV"}, "+1": {"r²SCAN at the core": "4 N at 1.91–2.03 Å, 4.0 μB", "r²SCAN in the perfect crystal": "4 N at 1.87–1.91 Å, 4.0 μB", "binding_eV": {"r²SCAN": 1.06, "HSE06": 1.01}}, "0": {"r²SCAN at the core": "4 N at 1.91–2.12 Å, 5.0 μB", "r²SCAN in the perfect crystal": "4 N at 1.96–1.97 Å, 5.0 μB", "binding_eV": {"r²SCAN": 0.59, "HSE06": 0.52}}, "−1": {"r²SCAN at the core": "4 N at 2.03–2.20 Å, 4.0 μB", "r²SCAN in the perfect crystal": "4 N at 2.01–2.07 Å, 4.0 μB", "binding_eV": {"r²SCAN": 1.32, "HSE06": 1.24}}, "−2": {"r²SCAN at the core": "4 N + 1 Al at 2.08–2.56 Å, 3.0 μB", "r²SCAN in the perfect crystal": "4 N at 2.08–2.12 Å, 3.0 μB", "binding_eV": {"r²SCAN": 1.91, "HSE06": 1.82}}}, "charge_levels": {"about": "Transitions between the charges that count, in eV above the perfect crystal's valence edge, so with no shallow, hydrogen-like ones. HSE06 has only the charges that r²SCAN makes stable in or near its gap, at the core or in the crystal. The core's are given only within the window in which the clean core stays neutral, as judged by the clean array's bands and by opening a bond to trap two carriers, with like trials of one. Here it's narrowed by a deeper trap, which separate runs found by relaxing a guest's charged form without the guest.", "r²SCAN": {"crystal's_gap": 4.91, "in_the_perfect_crystal": {"+1/0": 0.37, "0/−1": 3.09}, "window": [0.28, 4.6], "at_the_core": {"+1/0": 0.84, "0/−1": 2.36, "−1/−2": 4.36}, "binding_eV_with_the_Fermi_level_at_the_window's_ends": [1.06, 1.56]}, "HSE06": {"crystal's_gap": 5.59, "in_the_perfect_crystal": {"+1/0": 0.42, "0/−1": 3.36}, "window": [0.27, 5.17], "at_the_core": {"+1/0": 0.9, "0/−1": 2.64}, "binding_eV_with_the_Fermi_level_at_the_window's_ends": [1.01, 1.24]}}, "by_place": {"about": "r²SCAN's binding at each unlike place that it relaxed, with the charge 0 there and in the perfect crystal.", "columns": ["x from the core's middle (Å)", "y", "the clean site's volume (% over the crystal's)", "nearest atoms", "binding (eV)"], "rows": [[-0.8, 1.6, 2.7, "4 N at 1.91–2.12 Å", 0.59], [1.0, -0.8, 3.4, "4 N at 1.99–2.10 Å", 0.52], [-1.7, -0.8, 0.8, "4 N at 1.92–2.13 Å", 0.5], [1.9, 1.7, -0.3, "4 N at 1.96–2.01 Å", 0.36], [7.3, 6.6, 0.0, "4 N at 1.96 Å", 0.01, "between the dislocations"]]}, "structures_in_r²SCAN": {"about": "Of the main states. Atoms are given in Å from the guest, with z along the line, and at the core y normal to (0001). The crystal's nearest neighbours are 1.89 Å apart. A Löwdin charge depends on its basis, and suits only a comparison of the two places.", "clean_core": {"period_ang": 3.11, "in_6.21_ang_of_line": {"rings_of_3_4_5_or_7_atoms": {}, "atoms_without_their_four_usual_neighbours": {}}, "shortest_and_longest_bonds_ang": {"Al–N": [1.84, 2.08]}, "least_and_greatest_bond_angle_deg": [91, 133]}, "at_the_core": {"ang_from_the_core's_middle": 1.3, "clean_site's_Voronoi_volume_percent_over_the_crystal's": 3.4, "clean_site's_neighbours": {"N": 4}, "electron's_potential_energy_at_the_clean_site_over_the_far_atoms'_eV": -0.65, "nearest_atoms": "4 N at 2.03–2.20 Å", "ang_off_its_site": 0.04, "host_atoms_that_moved_over_0.3_bonds": 0, "Lowdin_charge_e": 1.29, "moment_added_to_the_cell_muB": 4.0, "guest's_Hirshfeld_moment_muB": 3.45, "charge_correction_eV": 0.11, "atoms": ["Fe 0.00 0.00 0.00", "N 1.01 -0.60 1.65", "N 0.98 -0.67 -1.67", "N -1.86 -0.60 -0.94", "N -0.09 2.04 0.80", "Al 0.87 2.44 -0.79", "Al -2.73 0.04 0.55", "N -1.75 -0.58 2.29", "Al 0.92 -2.45 1.40", "Al 2.68 -0.01 -1.36", "N -0.09 1.89 -2.41", "N -0.02 -3.07 -0.21", "Al -0.05 -0.04 -3.10", "Al -1.80 -2.45 -0.64", "Al -0.02 0.00 3.12", "Al 0.92 -2.51 -1.73", "Al 2.72 0.02 1.77", "N -2.81 1.90 -0.02"]}, "in_the_perfect_crystal": {"nearest_atoms": "4 N at 1.96–1.97 Å", "ang_off_its_site": 0.0, "host_atoms_that_moved_over_0.3_bonds": 0, "Lowdin_charge_e": 1.58, "moment_added_to_the_cell_muB": 5.0, "guest's_Hirshfeld_moment_muB": 3.89, "relaxation_volume_from_the_cell's_pressure_ang3": 2.6, "atoms": ["Fe 0.00 0.00 0.00", "N -0.93 -0.61 1.61", "N -0.93 -0.61 -1.61", "N 1.86 -0.61 0.00", "N 0.00 1.97 0.00", "N 0.00 -3.07 0.00", "Al 1.80 -2.50 0.00", "Al -0.90 -2.50 -1.56", "Al -0.90 -2.50 1.56", "Al -0.90 2.50 1.56", "Al 1.81 2.50 0.00", "Al -0.90 2.50 -1.56", "Al 0.00 0.01 3.12", "Al 0.00 0.01 -3.12", "Al 2.70 0.01 1.56", "Al 2.70 0.01 -1.56", "Al -2.71 0.01 1.56", "Al -2.71 0.01 -1.56"]}}, "run_times": ["r²SCAN relaxation of the host alone in the dipole's cell, with a search for lower electronic states, in our DFT code (576 atoms): 324 s on 16 vCPUs (AMD EPYC).", "a search of a defect's sites and shapes, with the learned potential PET-OMat, 2 runs (576 atoms): 124 to 181 s each on 16 vCPUs (AMD EPYC, Intel Xeon).", "r²SCAN relaxation of the defect in the dipole's cell, with a search for lower electronic states, in our DFT code, 14 runs (576 atoms): 36 to 66 s each on one H100.", "relaxations with a learned potential, and not DFT, 9 runs (576 atoms): 3 to 12 s each on one shared H100.", "HSE06 single point of the defect in the dipole's cell, with a search for lower electronic states, in our DFT code, 4 runs (576 atoms): 53 to 90 s each on one H100.", "HSE06 single point of the host alone in the dipole's cell, with a search for lower electronic states, in our DFT code (576 atoms): 27 s on one H200.", "r²SCAN relaxation of carriers that the clean core traps, in the dipole's cell, with a search for lower electronic states, in our DFT code, 4 runs (576 atoms): 396 to 1,771 s each on 16 vCPUs (AMD EPYC, Intel Xeon).", "HSE06 single point of carriers that the clean core traps, in the dipole's cell, with a search for lower electronic states, in our DFT code (576 atoms): 1,418 s on 32 vCPUs (AMD EPYC).", "dielectric-dependent r²SCAN hybrid single point of the defect in the dipole's cell, with a search for lower electronic states, in our DFT code (576 atoms): 137 s on one H100.", "dielectric-dependent r²SCAN hybrid single point of the host alone in the dipole's cell, with a search for lower electronic states, in our DFT code (576 atoms): 50 s on one H200.", "r²SCAN relaxation of the host alone in the perfect supercell, with a search for lower electronic states, in our DFT code (576 atoms): 280 s on 16 vCPUs (AMD EPYC).", "r²SCAN relaxation of the defect in the perfect supercell, with a search for lower electronic states, in our DFT code, 6 runs (576 atoms): 36 to 54 s each on one H100.", "HSE06 single point of the defect in the perfect supercell, with a search for lower electronic states, in our DFT code, 5 runs (576 atoms): 50 to 146 s each on one H100.", "HSE06 single point of the host alone in the perfect supercell, with a search for lower electronic states, in our DFT code (576 atoms): 33 s on one H100.", "dielectric-dependent r²SCAN hybrid single point of the defect in the perfect supercell, with a search for lower electronic states, in our DFT code (576 atoms): 88 s on one H100.", "dielectric-dependent r²SCAN hybrid single point of the host alone in the perfect supercell, with a search for lower electronic states, in our DFT code (576 atoms): 37 s on one H200."]}